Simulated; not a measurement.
{"material": "amorphous Ga₀.₉Y₀.₁O₁.₅ on 4H-SiC", "family": "amorphous insulators on GaN and silicon carbide", "design": {"channel": "4H-SiC", "host": "Ga", "guest": "Y", "share": 0.1, "nitrogen": 0}, "what": "one periodic stack of amorphous Ga₀.₉Y₀.₁O₁.₅ and 4H-SiC(0001), with two interfaces", "formula": "Ga40Y4C120H24O78Si120", "method": "Quenched from the melt with the learned potential PET-MAD, and partly relaxed in r²SCAN with the channel's inner planes held. The barriers use this stack's line-up, HSE06 edges for the channel, and dielectric-dependent PBE0 edges for the vibrating glass. The channel is two mirrored halves, whose backs are capped with hydrogen and face each other across a gap.", "check_against_measurements": {"summary": "Barriers for holes were compared with 18 photoemission values from three groups, mostly of simple oxides on GaN. A change of insulator within one group's values was 0.63 eV off, against 1.03 eV for predicting no change, but among the metal oxides alone it was hardly better than predicting no change. Barriers for electrons failed the same check (1.6 eV off, no better than no change), and oxynitrides, the interface's own dipole and the other properties are unchecked.", "properties": {"barrier for holes": {"bar": "missed, with an error in a change of 0.63 eV, where 0.5 was allowed and predicting no change gives 1.03", "least_change_taken_as_resolved": "0.65 eV"}}, "failed": {"barrier for electrons": "an error in a change of 1.63 eV, against a bar of 0.50 and 1.60 for predicting no change"}}, "caveats": ["The hybrid's gaps of these glasses can miss those of real films by about 2 eV either way. Silica's is 9.9 eV against a measured 8.9 (Afanas'ev and Stesmans, 2000), and MgO's barriers on GaN are 2.3 eV for holes and 0.1 for electrons, against a measured 1.2 and 2.8 (Supardan and colleagues, 2019)."], "caution": "Some of these results are doubtful; see the notes after them.", "quench_ps": 13.8, "barriers_ev": {"electrons": -0.731, "holes": 2.462}, "r2scan_gap_at_one_k_point_ev": 1.934, "largest_force_left_ev_angstrom": 1.106, "structure_from_learned_potential": {"lattice_angstrom": [[9.228, 5.328, 0.0], [-9.228, 5.328, 0.0], [0.0, 0.0, 45.389]], "sites_fractional": [["Si", 0.9981, 0.4964, 0.605], ["Si", 0.1666, 0.8357, 0.6044], ["Si", 0.0056, 0.0037, 0.6041], ["Si", 0.1711, 0.3379, 0.6016], ["Si", 0.33, 0.6698, 0.6043], ["Si", 0.3405, 0.1689, 0.6027], ["Si", 0.5019, 0.5029, 0.6021], ["Si", 0.6744, 0.8315, 0.606], ["Si", 0.5018, 0.9979, 0.6032], ["Si", 0.6701, 0.3355, 0.6036], ["Si", 0.8387, 0.6682, 0.6053], ["Si", 0.8319, 0.1647, 0.6044], ["C", 0.1636, 0.6671, 0.5907], ["C", 0.3346, 0.9996, 0.5899], ["C", 0.1728, 0.1697, 0.5897], ["C", 0.3359, 0.5058, 0.589], ["C", 0.5044, 0.8319, 0.5912], ["C", 0.5036, 0.3359, 0.5894], ["C", 0.6721, 0.6672, 0.5904], ["C", 0.8357, 0.9994, 0.5908], ["C", 0.6668, 0.1671, 0.5897], ["C", 0.8356, 0.5016, 0.5906], ["C", 0.0016, 0.8349, 0.5903], ["C", 0.0006, 0.3327, 0.59], ["Si", 0.1657, 0.6666, 0.5488], ["Si", 0.3332, 0.9998, 0.5483], ["Si", 0.1676, 0.1668, 0.5482], ["Si", 0.3337, 0.5015, 0.5479], ["Si", 0.5013, 0.8329, 0.549], ["Si", 0.5006, 0.3336, 0.548], ["Si", 0.6681, 0.6672, 0.5486], ["Si", 0.8332, 0.9995, 0.5489], ["Si", 0.6667, 0.1667, 0.5484], ["Si", 0.8338, 0.5005, 0.5487], ["Si", 0.9999, 0.8332, 0.5487], ["Si", 0.9997, 0.3333, 0.5485], ["C", 0.1667, 0.5, 0.5345], ["C", 0.3333, 0.8333, 0.5345], ["C", 0.1667, 1.0, 0.5345], ["C", 0.3333, 0.3333, 0.5345], ["C", 0.5, 0.6667, 0.5345], ["C", 0.5, 0.1667, 0.5345], ["C", 0.6667, 0.5, 0.5345], ["C", 0.8333, 0.8333, 0.5345], ["C", 0.6667, 1.0, 0.5345], ["C", 0.8333, 0.3333, 0.5345], ["C", 0.0, 0.6667, 0.5345], ["C", 0.0, 0.1667, 0.5345], ["Si", 0.1667, 0.5, 0.4928], ["Si", 0.3333, 0.8333, 0.4928], ["Si", 0.1667, 1.0, 0.4928], ["Si", 0.3333, 0.3333, 0.4928], ["Si", 0.5, 0.6667, 0.4928], ["Si", 0.5, 0.1667, 0.4928], ["Si", 0.6667, 0.5, 0.4928], ["Si", 0.8333, 0.8333, 0.4928], ["Si", 0.6667, 1.0, 0.4928], ["Si", 0.8333, 0.3333, 0.4928], ["Si", 0.0, 0.6667, 0.4928], ["Si", 0.0, 0.1667, 0.4928], ["C", 0.1667, 0.6667, 0.4789], ["C", 0.3333, 0.0, 0.4789], ["C", 0.1667, 0.1667, 0.4789], ["C", 0.3333, 0.5, 0.4789], ["C", 0.5, 0.8333, 0.4789], ["C", 0.5, 0.3333, 0.4789], ["C", 0.6667, 0.6667, 0.4789], ["C", 0.8333, 0.0, 0.4789], ["C", 0.6667, 0.1667, 0.4789], ["C", 0.8333, 0.5, 0.4789], ["C", 0.0, 0.8333, 0.4789], ["C", 0.0, 0.3333, 0.4789], ["Si", 0.1667, 0.6667, 0.4373], ["Si", 0.3333, 0.0, 0.4373], ["Si", 0.1667, 0.1667, 0.4373], ["Si", 0.3333, 0.5, 0.4373], ["Si", 0.5, 0.8333, 0.4373], ["Si", 0.5, 0.3333, 0.4373], ["Si", 0.6667, 0.6667, 0.4373], ["Si", 0.8333, 0.0, 0.4373], ["Si", 0.6667, 0.1667, 0.4373], ["Si", 0.8333, 0.5, 0.4373], ["Si", 0.0, 0.8333, 0.4373], ["Si", 0.0, 0.3333, 0.4373], ["C", 1.0, 0.5, 0.4236], ["C", 0.1667, 0.8333, 0.4236], ["C", 0.0, 0.0, 0.4236], ["C", 0.1667, 0.3333, 0.4236], ["C", 0.3333, 0.6667, 0.4236], ["C", 0.3333, 0.1667, 0.4236], ["C", 0.5, 0.5, 0.4236], ["C", 0.6667, 0.8333, 0.4236], ["C", 0.5, 1.0, 0.4236], ["C", 0.6667, 0.3333, 0.4236], ["C", 0.8333, 0.6667, 0.4236], ["C", 0.8333, 0.1667, 0.4236], ["Si", 1.0, 0.5, 0.3819], ["Si", 0.1667, 0.8333, 0.3819], ["Si", 0.0, 0.0, 0.3819], ["Si", 0.1667, 0.3333, 0.3819], ["Si", 0.3333, 0.6667, 0.3819], ["Si", 0.3333, 0.1667, 0.3819], ["Si", 0.5, 0.5, 0.3819], ["Si", 0.6667, 0.8333, 0.3819], ["Si", 0.5, 1.0, 0.3819], ["Si", 0.6667, 0.3333, 0.3819], ["Si", 0.8333, 0.6667, 0.3819], ["Si", 0.8333, 0.1667, 0.3819], ["C", 0.1667, 0.6667, 0.368], ["C", 0.3333, 0.0, 0.368], ["C", 0.1667, 0.1667, 0.368], ["C", 0.3333, 0.5, 0.368], ["C", 0.5, 0.8333, 0.368], ["C", 0.5, 0.3333, 0.368], ["C", 0.6667, 0.6667, 0.368], ["C", 0.8333, 0.0, 0.368], ["C", 0.6667, 0.1667, 0.368], ["C", 0.8333, 0.5, 0.368], ["C", 0.0, 0.8333, 0.368], ["C", 0.0, 0.3333, 0.368], ["H", 0.1667, 0.6667, 0.3444], ["H", 0.3333, 0.0, 0.3444], ["H", 0.1667, 0.1667, 0.3444], ["H", 0.3333, 0.5, 0.3444], ["H", 0.5, 0.8333, 0.3444], ["H", 0.5, 0.3333, 0.3444], ["H", 0.6667, 0.6667, 0.3444], ["H", 0.8333, 0.0, 0.3444], ["H", 0.6667, 0.1667, 0.3444], ["H", 0.8333, 0.5, 0.3444], ["H", 0.0, 0.8333, 0.3444], ["H", 0.0, 0.3333, 0.3444], ["Si", 0.9966, 0.5028, 0.001], ["Si", 0.16, 0.8323, 0.9981], ["Si", 0.0028, 0.0051, 0.9992], ["Si", 0.166, 0.3364, 0.9996], ["Si", 0.3319, 0.6714, 0.9974], ["Si", 0.3328, 0.1711, 0.0012], ["Si", 0.497, 0.5029, 0.999], ["Si", 0.6678, 0.8352, 0.9987], ["Si", 0.4978, 0.0031, 0.9991], ["Si", 0.6654, 0.3366, 0.0015], ["Si", 0.8299, 0.6671, 0.0007], ["Si", 0.8367, 0.1728, 0.9979], ["C", 0.1662, 0.6701, 0.0129], ["C", 0.3301, 0.0004, 0.0128], ["C", 0.1668, 0.1707, 0.0142], ["C", 0.3313, 0.5048, 0.0128], ["C", 0.4996, 0.8365, 0.012], ["C", 0.499, 0.337, 0.0144], ["C", 0.6635, 0.6682, 0.0139], ["C", 0.8345, 0.0042, 0.0123], ["C", 0.6663, 0.1673, 0.0131], ["C", 0.831, 0.5016, 0.015], ["C", 0.9987, 0.8362, 0.0136], ["C", 0.0001, 0.3363, 0.0138], ["Si", 0.167, 0.6675, 0.0549], ["Si", 0.3325, 0.9996, 0.055], ["Si", 0.1665, 0.1673, 0.0555], ["Si", 0.3329, 0.5013, 0.0548], ["Si", 0.4999, 0.8337, 0.0546], ["Si", 0.4999, 0.3344, 0.0556], ["Si", 0.6659, 0.6668, 0.0552], ["Si", 0.8336, 0.0008, 0.0546], ["Si", 0.6668, 0.1662, 0.0551], ["Si", 0.8329, 0.5003, 0.0559], ["Si", 0.0001, 0.8341, 0.0551], ["Si", 0.0001, 0.3335, 0.0552], ["C", 0.1667, 0.5, 0.0692], ["C", 0.3333, 0.8333, 0.0692], ["C", 0.1667, 1.0, 0.0692], ["C", 0.3333, 0.3333, 0.0692], ["C", 0.5, 0.6667, 0.0692], ["C", 0.5, 0.1667, 0.0692], ["C", 0.6667, 0.5, 0.0692], ["C", 0.8333, 0.8333, 0.0692], ["C", 0.6667, 1.0, 0.0692], ["C", 0.8333, 0.3333, 0.0692], ["C", 0.0, 0.6667, 0.0692], ["C", 0.0, 0.1667, 0.0692], ["Si", 0.1667, 0.5, 0.1109], ["Si", 0.3333, 0.8333, 0.1109], ["Si", 0.1667, 1.0, 0.1109], ["Si", 0.3333, 0.3333, 0.1109], ["Si", 0.5, 0.6667, 0.1109], ["Si", 0.5, 0.1667, 0.1109], ["Si", 0.6667, 0.5, 0.1109], ["Si", 0.8333, 0.8333, 0.1109], ["Si", 0.6667, 1.0, 0.1109], ["Si", 0.8333, 0.3333, 0.1109], ["Si", 0.0, 0.6667, 0.1109], ["Si", 0.0, 0.1667, 0.1109], ["C", 0.1667, 0.6667, 0.1248], ["C", 0.3333, 0.0, 0.1248], ["C", 0.1667, 0.1667, 0.1248], ["C", 0.3333, 0.5, 0.1248], ["C", 0.5, 0.8333, 0.1248], ["C", 0.5, 0.3333, 0.1248], ["C", 0.6667, 0.6667, 0.1248], ["C", 0.8333, 0.0, 0.1248], ["C", 0.6667, 0.1667, 0.1248], ["C", 0.8333, 0.5, 0.1248], ["C", 0.0, 0.8333, 0.1248], ["C", 0.0, 0.3333, 0.1248], ["Si", 0.1667, 0.6667, 0.1664], ["Si", 0.3333, 0.0, 0.1664], ["Si", 0.1667, 0.1667, 0.1664], ["Si", 0.3333, 0.5, 0.1664], ["Si", 0.5, 0.8333, 0.1664], ["Si", 0.5, 0.3333, 0.1664], ["Si", 0.6667, 0.6667, 0.1664], ["Si", 0.8333, 0.0, 0.1664], ["Si", 0.6667, 0.1667, 0.1664], ["Si", 0.8333, 0.5, 0.1664], ["Si", 0.0, 0.8333, 0.1664], ["Si", 0.0, 0.3333, 0.1664], ["C", 1.0, 0.5, 0.1802], ["C", 0.1667, 0.8333, 0.1802], ["C", 0.0, 0.0, 0.1802], ["C", 0.1667, 0.3333, 0.1802], ["C", 0.3333, 0.6667, 0.1802], ["C", 0.3333, 0.1667, 0.1802], ["C", 0.5, 0.5, 0.1802], ["C", 0.6667, 0.8333, 0.1802], ["C", 0.5, 1.0, 0.1802], ["C", 0.6667, 0.3333, 0.1802], ["C", 0.8333, 0.6667, 0.1802], ["C", 0.8333, 0.1667, 0.1802], ["Si", 1.0, 0.5, 0.2219], ["Si", 0.1667, 0.8333, 0.2219], ["Si", 0.0, 0.0, 0.2219], ["Si", 0.1667, 0.3333, 0.2219], ["Si", 0.3333, 0.6667, 0.2219], ["Si", 0.3333, 0.1667, 0.2219], ["Si", 0.5, 0.5, 0.2219], ["Si", 0.6667, 0.8333, 0.2219], ["Si", 0.5, 1.0, 0.2219], ["Si", 0.6667, 0.3333, 0.2219], ["Si", 0.8333, 0.6667, 0.2219], ["Si", 0.8333, 0.1667, 0.2219], ["C", 0.1667, 0.6667, 0.2358], ["C", 0.3333, 0.0, 0.2358], ["C", 0.1667, 0.1667, 0.2358], ["C", 0.3333, 0.5, 0.2358], ["C", 0.5, 0.8333, 0.2358], ["C", 0.5, 0.3333, 0.2358], ["C", 0.6667, 0.6667, 0.2358], ["C", 0.8333, 0.0, 0.2358], ["C", 0.6667, 0.1667, 0.2358], ["C", 0.8333, 0.5, 0.2358], ["C", 0.0, 0.8333, 0.2358], ["C", 0.0, 0.3333, 0.2358], ["H", 0.1667, 0.6667, 0.2594], ["H", 0.3333, 0.0, 0.2594], ["H", 0.1667, 0.1667, 0.2594], ["H", 0.3333, 0.5, 0.2594], ["H", 0.5, 0.8333, 0.2594], ["H", 0.5, 0.3333, 0.2594], ["H", 0.6667, 0.6667, 0.2594], ["H", 0.8333, 0.0, 0.2594], ["H", 0.6667, 0.1667, 0.2594], ["H", 0.8333, 0.5, 0.2594], ["H", 0.0, 0.8333, 0.2594], ["H", 0.0, 0.3333, 0.2594], ["Ga", 0.3484, 0.5196, 0.8314], ["O", 0.4177, 0.4577, 0.6916], ["O", 0.5854, 0.1611, 0.6963], ["Ga", 0.1365, 0.0013, 0.6688], ["Ga", 0.5469, 0.4475, 0.7852], ["Ga", 0.9567, 0.0189, 0.723], ["Y", 0.647, 0.3528, 0.8839], ["O", 0.1271, 0.9535, 0.7911], ["O", 0.227, 0.6423, 0.7452], ["O", 0.3924, 0.7938, 0.6934], ["Ga", 0.5947, 0.7505, 0.8878], ["O", 0.3197, 0.7985, 0.7961], ["O", 0.4839, 0.312, 0.9171], ["O", 0.8358, 0.508, 0.9126], ["Y", 0.0004, 0.271, 0.6699], ["O", 0.1469, 0.8246, 0.9616], ["O", 0.8148, 0.7726, 0.8093], ["Ga", 0.3801, 0.8067, 0.7329], ["O", 0.1855, 0.3483, 0.6377], ["O", 0.875, 0.2962, 0.8114], ["Ga", 0.659, 0.7591, 0.7425], ["Ga", 0.4291, 0.1466, 0.827], ["O", 0.9788, 0.479, 0.7595], ["Ga", 0.2574, 0.3059, 0.7161], ["O", 0.7724, 0.5672, 0.8562], ["O", 0.0755, 0.6463, 0.691], ["Ga", 0.9332, 0.0167, 0.8736], ["Ga", 0.2284, 0.9037, 0.8835], ["O", 0.8917, 0.0931, 0.9068], ["O", 0.6674, 0.8292, 0.9627], ["Ga", 0.7507, 0.7433, 0.9414], ["O", 0.9135, 0.1302, 0.8444], ["O", 0.0377, 0.664, 0.8097], ["Ga", 0.2574, 0.2256, 0.8753], ["O", 0.4935, 0.9944, 0.6392], ["Ga", 0.8505, 0.6187, 0.8192], ["O", 0.0579, 0.7299, 0.8826], ["O", 0.8443, 0.9017, 0.754], ["O", 0.8887, 0.3772, 0.6974], ["O", 0.5865, 0.8921, 0.9097], ["O", 0.756, 0.8523, 0.8632], ["Ga", 0.243, 0.7887, 0.6713], ["Ga", 0.3367, 0.3342, 0.6565], ["O", 0.6521, 0.6405, 0.9077], ["O", 0.3404, 0.1792, 0.9648], ["O", 0.9851, 0.4794, 0.641], ["O", 0.3179, 0.6802, 0.6402], ["Ga", 0.7386, 0.122, 0.8302], ["O", 0.0181, 0.011, 0.6396], ["O", 0.4329, 0.2818, 0.726], ["O", 0.2139, 0.285, 0.911], ["O", 0.1105, 0.0401, 0.8672], ["O", 0.8258, 0.6627, 0.9653], ["Ga", 0.8004, 0.7548, 0.6738], ["Ga", 0.7604, 0.2038, 0.7168], ["O", 0.3919, 0.2521, 0.7931], ["Ga", 0.497, 0.18, 0.9423], ["O", 0.7026, 0.2015, 0.754], ["O", 0.561, 0.1042, 0.8089], ["O", 0.6602, 0.746, 0.7018], ["Ga", 0.717, 0.0869, 0.9], ["Ga", 0.5443, 0.162, 0.6573], ["Y", 0.4815, 0.6776, 0.6692], ["O", 0.5421, 0.8323, 0.7541], ["O", 0.4373, 0.2628, 0.8572], ["Ga", 0.6482, 0.7614, 0.8277], ["O", 0.1891, 0.4821, 0.8069], ["Ga", 0.1486, 0.6027, 0.7838], ["O", 0.867, 0.1132, 0.707], ["Ga", 0.8883, 0.9594, 0.7939], ["Ga", 0.8651, 0.674, 0.8911], ["O", 0.4864, 0.4983, 0.9633], ["Ga", 0.433, 0.8452, 0.9363], ["Ga", 0.8113, 0.3509, 0.7788], ["O", 0.8544, 0.197, 0.9619], ["O", 0.4786, 0.6828, 0.8537], ["Ga", 0.0511, 0.2882, 0.822], ["O", 0.6689, 0.3349, 0.6401], ["O", 0.681, 0.8094, 0.6424], ["O", 0.9225, 0.8385, 0.9163], ["O", 0.4051, 0.9796, 0.7482], ["O", 0.2631, 0.0299, 0.9143], ["O", 0.2236, 0.3407, 0.8469], ["O", 0.4889, 0.5006, 0.6382], ["Ga", 0.509, 0.9482, 0.7831], ["O", 0.75, 0.5563, 0.6913], ["O", 0.1729, 0.3313, 0.9632], ["Ga", 0.032, 0.2466, 0.932], ["O", 0.9662, 0.8996, 0.6933], ["O", 0.0179, 0.0179, 0.9632], ["O", 0.3021, 0.796, 0.9062], ["O", 0.1653, 0.8478, 0.641], ["O", 0.1486, 0.3969, 0.7097], ["O", 0.8519, 0.668, 0.6421], ["Ga", 0.1995, 0.1375, 0.7792], ["Ga", 0.5799, 0.47, 0.7124], ["O", 0.5915, 0.5581, 0.7493], ["O", 0.6742, 0.1536, 0.8654], ["O", 0.4874, 0.0074, 0.9615], ["O", 0.9824, 0.5045, 0.9656], ["O", 0.2996, 0.9624, 0.8442], ["O", 0.691, 0.9416, 0.8069], ["O", 0.3284, 0.6858, 0.9609], ["O", 0.5144, 0.5719, 0.8082], ["O", 0.1859, 0.1943, 0.6815], ["O", 0.6647, 0.2045, 0.9195], ["Ga", 0.8291, 0.3573, 0.9416], ["O", 0.361, 0.1811, 0.6401], ["Ga", 0.414, 0.1005, 0.7187], ["Ga", 0.3543, 0.344, 0.9408], ["Ga", 0.891, 0.5266, 0.6709], ["O", 0.0395, 0.1514, 0.7929], ["O", 0.9936, 0.3841, 0.9172], ["Y", 0.093, 0.6201, 0.9239], ["Ga", 0.1921, 0.8533, 0.8123], ["Ga", 0.0692, 0.5124, 0.7213], ["O", 0.2815, 0.9835, 0.6892], ["Ga", 0.1005, 0.9436, 0.9382], ["O", 0.1459, 0.1394, 0.7396], ["O", 0.8264, 0.1619, 0.6396], ["O", 0.7231, 0.4576, 0.7946], ["O", 0.6627, 0.3284, 0.9655]]}, "structure_after_r2scan": {"lattice_angstrom": [[9.228, 5.328, 0.0], [-9.228, 5.328, 0.0], [0.0, 0.0, 45.389]], "sites_fractional": [["Si", 0.9952, 0.4962, 0.6049], ["Si", 0.1635, 0.8325, 0.6042], ["Si", 0.0021, 0.003, 0.6048], ["Si", 0.17, 0.3357, 0.6026], ["Si", 0.3289, 0.6686, 0.6042], ["Si", 0.3335, 0.1642, 0.6022], ["Si", 0.4999, 0.5007, 0.602], ["Si", 0.6661, 0.8314, 0.6047], ["Si", 0.4964, 0.9956, 0.603], ["Si", 0.666, 0.3328, 0.6047], ["Si", 0.8334, 0.6681, 0.6058], ["Si", 0.8288, 0.1637, 0.604], ["C", 0.1617, 0.665, 0.5907], ["C", 0.3304, 0.9966, 0.5896], ["C", 0.1676, 0.1675, 0.5894], ["C", 0.3334, 0.5036, 0.5895], ["C", 0.4989, 0.8312, 0.59], ["C", 0.5003, 0.3328, 0.5898], ["C", 0.6681, 0.6666, 0.5902], ["C", 0.8332, 0.9997, 0.591], ["C", 0.6645, 0.1658, 0.59], ["C", 0.8315, 0.5005, 0.5911], ["C", 0.9987, 0.8343, 0.591], ["C", 0.9986, 0.3311, 0.5908], ["Si", 0.1656, 0.6664, 0.5487], ["Si", 0.3325, 0.999, 0.5481], ["Si", 0.1665, 0.1665, 0.5481], ["Si", 0.3334, 0.5011, 0.5481], ["Si", 0.4999, 0.8326, 0.5485], ["Si", 0.5005, 0.3332, 0.5482], ["Si", 0.6674, 0.6668, 0.5486], ["Si", 0.8333, 0.9999, 0.5488], ["Si", 0.6664, 0.1665, 0.5484], ["Si", 0.8329, 0.5003, 0.549], ["Si", 0.9996, 0.8333, 0.5489], ["Si", 0.9996, 0.3327, 0.5486], ["C", 0.1667, 0.5, 0.5345], ["C", 0.3333, 0.8333, 0.5345], ["C", 0.1667, 1.0, 0.5345], ["C", 0.3333, 0.3333, 0.5345], ["C", 0.5, 0.6667, 0.5345], ["C", 0.5, 0.1667, 0.5345], ["C", 0.6667, 0.5, 0.5345], ["C", 0.8333, 0.8333, 0.5345], ["C", 0.6667, 1.0, 0.5345], ["C", 0.8333, 0.3333, 0.5345], ["C", 0.0, 0.6667, 0.5345], ["C", 0.0, 0.1667, 0.5345], ["Si", 0.1667, 0.5, 0.4928], ["Si", 0.3333, 0.8333, 0.4928], ["Si", 0.1667, 1.0, 0.4928], ["Si", 0.3333, 0.3333, 0.4928], ["Si", 0.5, 0.6667, 0.4928], ["Si", 0.5, 0.1667, 0.4928], ["Si", 0.6667, 0.5, 0.4928], ["Si", 0.8333, 0.8333, 0.4928], ["Si", 0.6667, 1.0, 0.4928], ["Si", 0.8333, 0.3333, 0.4928], ["Si", 0.0, 0.6667, 0.4928], ["Si", 0.0, 0.1667, 0.4928], ["C", 0.1667, 0.6667, 0.4789], ["C", 0.3333, 0.0, 0.4789], ["C", 0.1667, 0.1667, 0.4789], ["C", 0.3333, 0.5, 0.4789], ["C", 0.5, 0.8333, 0.4789], ["C", 0.5, 0.3333, 0.4789], ["C", 0.6667, 0.6667, 0.4789], ["C", 0.8333, 0.0, 0.4789], ["C", 0.6667, 0.1667, 0.4789], ["C", 0.8333, 0.5, 0.4789], ["C", 0.0, 0.8333, 0.4789], ["C", 0.0, 0.3333, 0.4789], ["Si", 0.1667, 0.6667, 0.4373], ["Si", 0.3333, 0.0, 0.4373], ["Si", 0.1667, 0.1667, 0.4373], ["Si", 0.3333, 0.5, 0.4373], ["Si", 0.5, 0.8333, 0.4373], ["Si", 0.5, 0.3333, 0.4373], ["Si", 0.6667, 0.6667, 0.4373], ["Si", 0.8333, 0.0, 0.4373], ["Si", 0.6667, 0.1667, 0.4373], ["Si", 0.8333, 0.5, 0.4373], ["Si", 0.0, 0.8333, 0.4373], ["Si", 0.0, 0.3333, 0.4373], ["C", 1.0, 0.5, 0.4236], ["C", 0.1667, 0.8333, 0.4236], ["C", 0.0, 0.0, 0.4236], ["C", 0.1667, 0.3333, 0.4236], ["C", 0.3333, 0.6667, 0.4236], ["C", 0.3333, 0.1667, 0.4236], ["C", 0.5, 0.5, 0.4236], ["C", 0.6667, 0.8333, 0.4236], ["C", 0.5, 1.0, 0.4236], ["C", 0.6667, 0.3333, 0.4236], ["C", 0.8333, 0.6667, 0.4236], ["C", 0.8333, 0.1667, 0.4236], ["Si", 1.0, 0.5, 0.3819], ["Si", 0.1667, 0.8333, 0.3819], ["Si", 0.0, 0.0, 0.3819], ["Si", 0.1667, 0.3333, 0.3819], ["Si", 0.3333, 0.6667, 0.3819], ["Si", 0.3333, 0.1667, 0.3819], ["Si", 0.5, 0.5, 0.3819], ["Si", 0.6667, 0.8333, 0.3819], ["Si", 0.5, 1.0, 0.3819], ["Si", 0.6667, 0.3333, 0.3819], ["Si", 0.8333, 0.6667, 0.3819], ["Si", 0.8333, 0.1667, 0.3819], ["C", 0.1667, 0.6667, 0.368], ["C", 0.3333, 0.0, 0.368], ["C", 0.1667, 0.1667, 0.368], ["C", 0.3333, 0.5, 0.368], ["C", 0.5, 0.8333, 0.368], ["C", 0.5, 0.3333, 0.368], ["C", 0.6667, 0.6667, 0.368], ["C", 0.8333, 0.0, 0.368], ["C", 0.6667, 0.1667, 0.368], ["C", 0.8333, 0.5, 0.368], ["C", 0.0, 0.8333, 0.368], ["C", 0.0, 0.3333, 0.368], ["H", 0.1667, 0.6667, 0.3444], ["H", 0.3333, 0.0, 0.3444], ["H", 0.1667, 0.1667, 0.3444], ["H", 0.3333, 0.5, 0.3444], ["H", 0.5, 0.8333, 0.3444], ["H", 0.5, 0.3333, 0.3444], ["H", 0.6667, 0.6667, 0.3444], ["H", 0.8333, 0.0, 0.3444], ["H", 0.6667, 0.1667, 0.3444], ["H", 0.8333, 0.5, 0.3444], ["H", 0.0, 0.8333, 0.3444], ["H", 0.0, 0.3333, 0.3444], ["Si", 0.9949, 0.4987, 0.0013], ["Si", 0.1589, 0.828, 0.9977], ["Si", 0.0016, 0.9998, 0.9975], ["Si", 0.1662, 0.332, 0.9992], ["Si", 0.3308, 0.6663, 0.9997], ["Si", 0.3325, 0.1658, 0.0011], ["Si", 0.4957, 0.4957, 0.001], ["Si", 0.6606, 0.8294, 0.9995], ["Si", 0.4981, 0.0002, 0.0004], ["Si", 0.6664, 0.3329, 0.0017], ["Si", 0.8282, 0.6661, 0.9995], ["Si", 0.8364, 0.169, 0.9976], ["C", 0.1644, 0.666, 0.0132], ["C", 0.3289, 0.9962, 0.0128], ["C", 0.1652, 0.1657, 0.0134], ["C", 0.3309, 0.4994, 0.0134], ["C", 0.4975, 0.8335, 0.0135], ["C", 0.4987, 0.3318, 0.0147], ["C", 0.662, 0.6646, 0.0139], ["C", 0.8322, 0.9984, 0.0111], ["C", 0.6672, 0.1649, 0.0135], ["C", 0.8302, 0.5009, 0.0145], ["C", 0.9972, 0.8325, 0.0127], ["C", 0.0002, 0.3329, 0.0135], ["Si", 0.1663, 0.6669, 0.0551], ["Si", 0.3319, 0.9987, 0.0551], ["Si", 0.166, 0.1662, 0.0551], ["Si", 0.3324, 0.4998, 0.0553], ["Si", 0.4996, 0.8335, 0.0554], ["Si", 0.4999, 0.3332, 0.0559], ["Si", 0.6659, 0.6663, 0.0554], ["Si", 0.8333, 0.9998, 0.0543], ["Si", 0.6672, 0.166, 0.0552], ["Si", 0.8326, 0.5005, 0.0557], ["Si", 0.9997, 0.8334, 0.0547], ["Si", 0.0002, 0.3329, 0.0551], ["C", 0.1667, 0.5, 0.0692], ["C", 0.3333, 0.8333, 0.0692], ["C", 0.1667, 1.0, 0.0692], ["C", 0.3333, 0.3333, 0.0692], ["C", 0.5, 0.6667, 0.0692], ["C", 0.5, 0.1667, 0.0692], ["C", 0.6667, 0.5, 0.0692], ["C", 0.8333, 0.8333, 0.0692], ["C", 0.6667, 1.0, 0.0692], ["C", 0.8333, 0.3333, 0.0692], ["C", 0.0, 0.6667, 0.0692], ["C", 0.0, 0.1667, 0.0692], ["Si", 0.1667, 0.5, 0.1109], ["Si", 0.3333, 0.8333, 0.1109], ["Si", 0.1667, 1.0, 0.1109], ["Si", 0.3333, 0.3333, 0.1109], ["Si", 0.5, 0.6667, 0.1109], ["Si", 0.5, 0.1667, 0.1109], ["Si", 0.6667, 0.5, 0.1109], ["Si", 0.8333, 0.8333, 0.1109], ["Si", 0.6667, 1.0, 0.1109], ["Si", 0.8333, 0.3333, 0.1109], ["Si", 0.0, 0.6667, 0.1109], ["Si", 0.0, 0.1667, 0.1109], ["C", 0.1667, 0.6667, 0.1248], ["C", 0.3333, 0.0, 0.1248], ["C", 0.1667, 0.1667, 0.1248], ["C", 0.3333, 0.5, 0.1248], ["C", 0.5, 0.8333, 0.1248], ["C", 0.5, 0.3333, 0.1248], ["C", 0.6667, 0.6667, 0.1248], ["C", 0.8333, 0.0, 0.1248], ["C", 0.6667, 0.1667, 0.1248], ["C", 0.8333, 0.5, 0.1248], ["C", 0.0, 0.8333, 0.1248], ["C", 0.0, 0.3333, 0.1248], ["Si", 0.1667, 0.6667, 0.1664], ["Si", 0.3333, 0.0, 0.1664], ["Si", 0.1667, 0.1667, 0.1664], ["Si", 0.3333, 0.5, 0.1664], ["Si", 0.5, 0.8333, 0.1664], ["Si", 0.5, 0.3333, 0.1664], ["Si", 0.6667, 0.6667, 0.1664], ["Si", 0.8333, 0.0, 0.1664], ["Si", 0.6667, 0.1667, 0.1664], ["Si", 0.8333, 0.5, 0.1664], ["Si", 0.0, 0.8333, 0.1664], ["Si", 0.0, 0.3333, 0.1664], ["C", 1.0, 0.5, 0.1802], ["C", 0.1667, 0.8333, 0.1802], ["C", 0.0, 0.0, 0.1802], ["C", 0.1667, 0.3333, 0.1802], ["C", 0.3333, 0.6667, 0.1802], ["C", 0.3333, 0.1667, 0.1802], ["C", 0.5, 0.5, 0.1802], ["C", 0.6667, 0.8333, 0.1802], ["C", 0.5, 1.0, 0.1802], ["C", 0.6667, 0.3333, 0.1802], ["C", 0.8333, 0.6667, 0.1802], ["C", 0.8333, 0.1667, 0.1802], ["Si", 1.0, 0.5, 0.2219], ["Si", 0.1667, 0.8333, 0.2219], ["Si", 0.0, 0.0, 0.2219], ["Si", 0.1667, 0.3333, 0.2219], ["Si", 0.3333, 0.6667, 0.2219], ["Si", 0.3333, 0.1667, 0.2219], ["Si", 0.5, 0.5, 0.2219], ["Si", 0.6667, 0.8333, 0.2219], ["Si", 0.5, 1.0, 0.2219], ["Si", 0.6667, 0.3333, 0.2219], ["Si", 0.8333, 0.6667, 0.2219], ["Si", 0.8333, 0.1667, 0.2219], ["C", 0.1667, 0.6667, 0.2358], ["C", 0.3333, 0.0, 0.2358], ["C", 0.1667, 0.1667, 0.2358], ["C", 0.3333, 0.5, 0.2358], ["C", 0.5, 0.8333, 0.2358], ["C", 0.5, 0.3333, 0.2358], ["C", 0.6667, 0.6667, 0.2358], ["C", 0.8333, 0.0, 0.2358], ["C", 0.6667, 0.1667, 0.2358], ["C", 0.8333, 0.5, 0.2358], ["C", 0.0, 0.8333, 0.2358], ["C", 0.0, 0.3333, 0.2358], ["H", 0.1667, 0.6667, 0.2594], ["H", 0.3333, 0.0, 0.2594], ["H", 0.1667, 0.1667, 0.2594], ["H", 0.3333, 0.5, 0.2594], ["H", 0.5, 0.8333, 0.2594], ["H", 0.5, 0.3333, 0.2594], ["H", 0.6667, 0.6667, 0.2594], ["H", 0.8333, 0.0, 0.2594], ["H", 0.6667, 0.1667, 0.2594], ["H", 0.8333, 0.5, 0.2594], ["H", 0.0, 0.8333, 0.2594], ["H", 0.0, 0.3333, 0.2594], ["Ga", 0.3391, 0.4934, 0.8317], ["O", 0.4288, 0.4419, 0.6922], ["O", 0.6142, 0.1259, 0.6959], ["Ga", 0.1577, 0.9951, 0.6655], ["Ga", 0.555, 0.4372, 0.7849], ["Ga", 0.9725, 0.9927, 0.7257], ["Y", 0.6379, 0.332, 0.8817], ["O", 0.2152, 0.9814, 0.8006], ["O", 0.2445, 0.6128, 0.7451], ["O", 0.4018, 0.7776, 0.693], ["Ga", 0.5666, 0.736, 0.8869], ["O", 0.3224, 0.7696, 0.796], ["O", 0.4832, 0.293, 0.917], ["O", 0.8082, 0.4831, 0.9134], ["Y", 0.0077, 0.2204, 0.671], ["O", 0.1408, 0.813, 0.9612], ["O", 0.8139, 0.7628, 0.811], ["Ga", 0.389, 0.783, 0.7321], ["O", 0.1869, 0.3416, 0.639], ["O", 0.8755, 0.276, 0.8116], ["Ga", 0.6731, 0.7444, 0.743], ["Ga", 0.3961, 0.1052, 0.8245], ["O", 0.9889, 0.4677, 0.759], ["Ga", 0.2741, 0.2824, 0.7164], ["O", 0.792, 0.5561, 0.857], ["O", 0.0909, 0.6249, 0.6921], ["Ga", 0.9177, 0.9615, 0.8761], ["Ga", 0.2565, 0.8752, 0.8884], ["O", 0.9058, 0.0928, 0.9026], ["O", 0.6304, 0.804, 0.9631], ["Ga", 0.6553, 0.6524, 0.9451], ["O", 0.8915, 0.0735, 0.8371], ["O", 0.0399, 0.6515, 0.8093], ["Ga", 0.2411, 0.1855, 0.8751], ["O", 0.4937, 0.9928, 0.6389], ["Ga", 0.8544, 0.6121, 0.819], ["O", 0.0858, 0.6967, 0.8901], ["O", 0.8541, 0.8858, 0.757], ["O", 0.9042, 0.3468, 0.6975], ["O", 0.6121, 0.8966, 0.9097], ["O", 0.7312, 0.8204, 0.8635], ["Ga", 0.2534, 0.7753, 0.6701], ["Ga", 0.343, 0.3251, 0.6562], ["O", 0.5634, 0.5992, 0.9103], ["O", 0.3479, 0.1737, 0.9647], ["O", 0.9865, 0.4787, 0.6405], ["O", 0.3223, 0.6768, 0.6406], ["Ga", 0.726, 0.1021, 0.8285], ["O", 0.0168, 0.0169, 0.6409], ["O", 0.4541, 0.258, 0.7229], ["O", 0.2112, 0.2615, 0.9107], ["O", 0.0936, 0.0153, 0.8612], ["O", 0.8144, 0.6713, 0.9637], ["Ga", 0.826, 0.7299, 0.679], ["Ga", 0.7783, 0.178, 0.7195], ["O", 0.3995, 0.2551, 0.7911], ["Ga", 0.5104, 0.1749, 0.9434], ["O", 0.7185, 0.187, 0.7557], ["O", 0.5479, 0.0792, 0.8087], ["O", 0.677, 0.725, 0.7019], ["Ga", 0.7307, 0.0859, 0.8986], ["Ga", 0.6413, 0.1497, 0.6558], ["Y", 0.4978, 0.6728, 0.6682], ["O", 0.5503, 0.8102, 0.7532], ["O", 0.4194, 0.2237, 0.8562], ["Ga", 0.6337, 0.7377, 0.8277], ["O", 0.184, 0.4569, 0.8067], ["Ga", 0.1585, 0.5835, 0.7828], ["O", 0.876, 0.0801, 0.7094], ["Ga", 0.8764, 0.9566, 0.7995], ["Ga", 0.8956, 0.6502, 0.8916], ["O", 0.4927, 0.4878, 0.9642], ["Ga", 0.4807, 0.8405, 0.9415], ["Ga", 0.8222, 0.3433, 0.7792], ["O", 0.8554, 0.1902, 0.9616], ["O", 0.456, 0.6651, 0.8523], ["Ga", 0.0464, 0.2578, 0.8219], ["O", 0.6673, 0.3226, 0.6413], ["O", 0.6644, 0.8198, 0.6403], ["O", 0.9163, 0.8214, 0.9081], ["O", 0.4165, 0.9579, 0.7467], ["O", 0.2412, 0.0062, 0.9118], ["O", 0.2112, 0.3155, 0.8479], ["O", 0.4901, 0.4944, 0.6383], ["Ga", 0.5086, 0.9258, 0.7825], ["O", 0.7732, 0.5358, 0.6943], ["O", 0.1796, 0.3295, 0.9626], ["Ga", 0.0351, 0.2327, 0.931], ["O", 0.9892, 0.8859, 0.6944], ["O", 0.0183, 0.0104, 0.9612], ["O", 0.3421, 0.7908, 0.9114], ["O", 0.1621, 0.8378, 0.6413], ["O", 0.1509, 0.3594, 0.7112], ["O", 0.841, 0.6683, 0.6423], ["Ga", 0.2116, 0.1247, 0.7794], ["Ga", 0.5907, 0.4512, 0.7119], ["O", 0.601, 0.5412, 0.7489], ["O", 0.6858, 0.1503, 0.8645], ["O", 0.4958, 0.0019, 0.963], ["O", 0.9808, 0.5003, 0.9658], ["O", 0.3141, 0.9218, 0.8496], ["O", 0.6671, 0.9133, 0.8061], ["O", 0.3328, 0.6774, 0.9632], ["O", 0.5143, 0.5496, 0.8101], ["O", 0.1962, 0.1766, 0.6822], ["O", 0.6696, 0.1949, 0.919], ["Ga", 0.8349, 0.3551, 0.9402], ["O", 0.3343, 0.163, 0.6387], ["Ga", 0.435, 0.0761, 0.7148], ["Ga", 0.3537, 0.326, 0.9397], ["Ga", 0.9071, 0.4987, 0.6741], ["O", 0.0492, 0.1314, 0.7918], ["O", 0.0022, 0.3783, 0.9181], ["Y", 0.1399, 0.6103, 0.9304], ["Ga", 0.2059, 0.8191, 0.818], ["Ga", 0.086, 0.4875, 0.7212], ["O", 0.2874, 0.9601, 0.689], ["Ga", 0.0764, 0.9134, 0.9356], ["O", 0.1636, 0.1134, 0.7401], ["O", 0.8148, 0.16, 0.641], ["O", 0.7327, 0.4492, 0.7947], ["O", 0.6675, 0.3249, 0.9656]]}, "definitions": "The barrier for holes is the channel's valence edge less the insulator's, and that for electrons is the insulator's conduction edge less the channel's. By our own rule, the glass's valence edge passes over one filled level for every 20 anions, which in oxides usually puts it 0.2 to 0.7 eV under the highest, and with nitrogen can put it further. Its conduction edge passes over up to as many empty levels that are spread over fewer than ten atoms.", "notes_on_the_results": {"known_limit": "Against 12 measured cases on GaN and SiC, ten of this method's conduction edges were within about 0.8 eV, as often high as low. MgO's was about 3 eV too low, and that of an oxide of Al and Ti 1.5 eV too high. So a change in the barrier for electrons between insulators was no better than predicting none. "}, "run_times": ["r²SCAN and HSE06 on the channel's crystal (8 atoms): 8 s on 16 vCPUs (Intel Xeon).", "melt, quench and vibrations of the glass with PET-MAD, 6 runs (120 atoms): 2,027 to 2,249 s each on 4 vCPUs (AMD EPYC).", "r²SCAN relaxation of the glass in the DFT code, 6 runs (120 atoms): 120 to 262 s each on 16 vCPUs (AMD EPYC).", "levels of the glass in the DFT code, once with HSE06 and twice with dielectric-dependent PBE0, 6 runs (120 atoms): 415 to 576 s each on 16 vCPUs (AMD EPYC, Intel Xeon).", "melt and quench of the insulator on the channel with PET-MAD, 10 runs (290 atoms): 598 to 3,081 s each on 16 vCPUs (AMD EPYC, Intel Xeon).", "r²SCAN relaxation of the stack in the DFT code, 10 runs (386 atoms): 175 to 486 s each on 16 vCPUs (AMD EPYC, Intel Xeon)."]}